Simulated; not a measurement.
{"formula": "Ba2Cd2O2SeS", "space_group": "P3m1", "property": "refractive index and optical absorption", "method": {"name": "r²SCAN+rVV10 by independent particles, moved to HSE06's gap, without excitons, local fields, phonons or spin–orbit coupling", "program": "dft", "known_error": "In our tests on 54 crystals with direct gaps over 1.2 eV, it missed the refractive index measured below the gap by 3% on average, while Abbe numbers were about a quarter too high, and absorption near the edge was often only half the measured."}, "notes": ["The onsets share the error of HSE06's gap. In our tests on 150 semiconductors to which it gave 1 to 4 eV, HSE06 missed the measured gap by 0.3 eV on average, and was up to about 1 eV too narrow in ionic ones.", "The remaining notes are on the crystal's structure and ground state.", "The gap of an oxide of Zn, Cd, In or tetravalent Sn in r²SCAN+rVV10 is often half the real one."], "caution": "Some of these results are doubtful; see the notes after them.", "structure": {"cell": {"a": 4.248, "c": 12.401}, "sites": [["Ba", "1a", 0, 0, 0], ["Ba", "1b", "1/3", "2/3", 0.4889], ["Cd", "1c", "2/3", "1/3", 0.2603], ["Cd", "1c", "2/3", "1/3", 0.7715], ["O", "1c", "2/3", "1/3", 0.4311], ["O", "1c", "2/3", "1/3", 0.9425], ["Se", "1a", 0, 0, 0.6885], ["S", "1b", "1/3", "2/3", 0.1908]], "relaxed_in": "r²SCAN+rVV10", "starting_structure": "a calculated one from the Open Quantum Materials Database"}, "values": {"refractive_index_at_long_wavelengths": 2.17, "electronic_permittivity": 4.72, "refractive_index_at_589_nm": 2.29, "refractive_index_at_589_nm_by_polarisation": {"across c": 2.35, "along c": 2.16}, "birefringence_at_long_wavelengths": 0.143, "birefringence_at_589_nm": 0.191, "abbe_number": null, "onset_of_direct_absorption_at_1_per_μm_eV": 2.66, "onset_above_band_gap_eV": 0.05, "onset_of_direct_absorption_at_10_per_μm_eV": 3.33, "direct_absorption_at_589_nm_per_μm": 0, "efficiency_of_an_ideal_solar_cell_0.5_μm_thick_by_direct_absorption_percent": 8.9}, "ground_state": {"method": "r²SCAN+rVV10", "program": "dft", "energy_above_hull_meV_per_atom": 2, "magnetic_order": "none"}, "notes_on_the_results": {"notes": ["Every transition is moved up by 0.56 eV, which makes the least direct gap 2.61 eV, as in HSE06. That is also its band gap.", "The transition across r²SCAN+rVV10's least direct gap, at Γ, is allowed: its Kane energy 2|p|²/m is 2.85 eV, as a mean over polarisations (4.3 across c and 0.00 along c). That is summed over the 2 transitions within about 0.03 eV of the lowest.", "Some polarisation reaches 1 per μm at 2.64 eV, and at 2.84 eV all of them do, a spread of 0.21 eV. By axis, it is first reached at 2.64 eV across c and 2.84 eV along c.", "Up to 10 eV, the mean ε₂, smoothed by 0.1 eV, has peaks of 4.7 at 4.9 eV, 6.8 at 5.9 eV and 7.7 at 6.8 eV.", "The mean index rises by 0.1272 from 656 to 486 nm, for an Abbe number of 10.1, which doesn't count, since the crystal absorbs at or near those wavelengths.", "Sunlight (AM1.5G) offers 4.9 mA/cm² above the band gap of 2.61 eV, of which a film 500 nm thick on a mirror, with no reflection at its front, absorbs 4.2. With only the radiative loss of a perfect absorber with that gap, a film's efficiency would be 8.9%.", "Spin–orbit coupling, which is left out, narrows the least direct gap by 0.13 eV, and may move the onsets by as much."]}, "run_times": {"this_property": ["HSE06 single point with band energies (8 atoms, 54 k-points, bands at 3 k-points): 19 s on 16 vCPUs (AMD EPYC).", "r²SCAN+rVV10 single point with independent-particle optics (8 atoms, 144 k-points, 94 bands, k·p interpolation between the k-points): 34 s on 4 vCPUs (AMD EPYC).", "r²SCAN+rVV10 single point with independent-particle optics (8 atoms, 144 k-points, 1 k-point for the optics, 25 empty bands): 26 s on 4 vCPUs (AMD EPYC).", "Together these used 9.1 vCPU-minutes."]}}